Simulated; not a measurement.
{"formula": "RbK2GdCr2O8", "space_group": "C2", "property": "magnetic ordering temperature, exchange couplings and magnons", "method": {"name": "r²SCAN+U (U = 1 eV on Cr) fit to collinear orders' energies, with a classical Monte Carlo", "program": "The DFT code and UppASD 6.0.2", "known_error": "On oxides and fluorides with a U it was mostly too low, and came within a quarter of the measured ordering temperature for 7 of 9 in our first test but only 1 of 11 in a second, where it gave 0.1 to 2 times the measured one, and it was far too high for a ferromagnetic iodide."}, "notes": ["These values belong to the calculated collinear order, which may well not be the real one, and another order would have others.", "The couplings are from the energies of collinear orders, with the relaxed crystal held. 33 runs were made, in cells of up to 28 atoms. The k-meshes have 40 to 84 points.", "The Curie–Weiss temperature is much rougher than an ordering temperature, and can have the wrong sign where couplings compete.", "A coupling's neighbours are the number of such pairs that an atom of its first site has, on average.", "With a U the couplings and magnons may still be too strong. Classical spins order too low, which can hide that in the temperature.", "The remaining notes are on the crystal's structure and ground state.", "In our tests on oxides, the gap in r²SCAN with a U missed measured ones by 0.5 eV on average, and was about as often too wide as too narrow.", "r²SCAN+U can choose the wrong magnetic order, or give one to a crystal that really has none.", "With a U, an order of the d orbitals can distort a crystal far more than it really does."], "caution": "Some of these results are doubtful; see the notes after them.", "structure": {"cell": {"a": 10.264, "b": 5.935, "c": 7.618, "beta": 90.05}, "sites": [["Rb", "2a", 0, 0, 0], ["K", "4c", 0.1674, 0.5209, 0.3192], ["Gd", "2b", 0, 0.0199, 0.5], ["Cr", "4c", 0.1663, 0.5233, 0.7639], ["O", "4c", 0.0882, 0.2904, 0.6839], ["O", "4c", 0.0885, 0.7556, 0.6732], ["O", "4c", 0.1686, 0.5582, 0.976], ["O", "4c", 0.1792, 0.0247, 0.3252]], "relaxed_in": "r²SCAN+U (U = 1 eV on Cr)", "starting_structure": "a calculated one from the Open Quantum Materials Database"}, "values": {"curie_temperature_K": 16, "mean_field_temperature_K": 27, "curie_weiss_temperature_K": 5.3, "model_keeps_the_order": true, "magnon_bandwidth_meV": 30, "spin_wave_stiffness_meV_Å2": 8.7, "exchange_stiffness_pJ_per_m": 0.14, "mean_spins_with_what_they_induce_μB": {"Gd": 7.0, "Cr": 1.0}, "chief_couplings": [{"pair": "Gd–Cr", "distance_Å": 3.95, "neighbours": 2, "J_meV": 0.56}, {"pair": "Gd–Cr", "distance_Å": 3.98, "neighbours": 2, "J_meV": 1.01}, {"pair": "Gd–Cr", "distance_Å": 3.98, "neighbours": 2, "J_meV": 0.83}, {"pair": "Cr–Cr", "distance_Å": 4.97, "neighbours": 2, "J_meV": 0.27}, {"pair": "Cr–Cr", "distance_Å": 4.97, "neighbours": 1, "J_meV": 0.02}, {"pair": "Cr–Cr", "distance_Å": 5.28, "neighbours": 2, "J_meV": 2.01}, {"pair": "Cr–Cr", "distance_Å": 5.28, "neighbours": 1, "J_meV": 0.85}, {"pair": "Cr–Cr", "distance_Å": 5.93, "neighbours": 2, "J_meV": -0.9}, {"pair": "Cr–Cr", "distance_Å": 5.93, "neighbours": 2, "J_meV": 0.34}, {"pair": "Cr–Cr", "distance_Å": 5.93, "neighbours": 2, "J_meV": 0.13}, {"pair": "Cr–Cr", "distance_Å": 7.62, "neighbours": 2, "J_meV": -0.01}, {"pair": "Cr–Cr", "distance_Å": 7.73, "neighbours": 2, "J_meV": 0.03}, {"pair": "Cr–Cr", "distance_Å": 7.94, "neighbours": 2, "J_meV": 0.38}, {"pair": "Gd–Gd", "distance_Å": 5.93, "neighbours": 4, "J_meV": -0.04}]}, "ground_state": {"method": "r²SCAN+U", "program": "dft", "energy_above_hull_meV_per_atom": 73, "magnetic_order": "ferromagnetic", "kind_of_order_is_decided_in_this_method": false}, "notes_on_the_results": {"notes": ["Some of its fitted couplings may be false, so none of these values can be relied on.", "They are fitted to E = −Σ J e·e over pairs of unit vectors, so a positive J favours parallel spins. There are 20 couplings, out to 7.9 Å, which take in those of longer bonds. Of the couplings, 6 are too small to tell from none, and taken as none. The fit has no separate term for 4 bonds within that reach, the shortest at 7.13 Å, so their couplings are either missing or taken in by others. The fit misses the energies by 0.01 meV per spin, where those energies span 5.8 meV per spin.", "All of one atom's couplings add up to: Gd +4.63, Cr +7.76 meV.", "In the model this order is stable against every small turn, so no spiral, canting or other order lies lower.", "The magnons are from linear spin-wave theory without anisotropy. Their stiffness is the geometric mean of three principal values that run from 3.9 to 23 meV Å².", "The fit has strong couplings of opposite signs at about 5.9 Å. They may stand in for a longer bond that it lacks, in which case its ordering temperature and magnons may be far off.", "With the same couplings, quantum spins that all had one S would have mean-field and Curie–Weiss temperatures (S + 1)/S times as large as these classical ones. But the model's moments differ in size, and if the real spins do too, no such factor holds.", "The remaining notes are on the crystal's structure and ground state.", "The crystal's relaxation began in space group P-3m1 with 14 atoms in the primitive cell, and didn't keep that symmetry.", "The magnetic order is undecided, since the lowest states are too close to rank with confidence."]}, "run_times": {"this_property": ["r²SCAN+U single point, 2 runs (14 atoms, 84 k-points, spin-polarised): 43 to 58 s each on 4 vCPUs (Intel Xeon).", "r²SCAN+U single point, 31 runs (spin-polarised): from 12 s (28 atoms, 42 k-points) to 1.9 min (28 atoms, 40 k-points) on 16 vCPUs, summing to 22 min.", "UppASD, classical Heisenberg Monte Carlo temperature scan with the model's ground state and spin waves (3 spins and 26 couplings per cell, supercells of some thousands of spins): 18 s on 16 vCPUs (AMD EPYC).", "Together these used 6.0 vCPU-hours."]}}